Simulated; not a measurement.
{"formula": "Ba5SnTe6", "space_group": "C2/m", "property": "point defect", "of": {"defect": "Ba vacancy", "site": ["Ba", "2a", 0, 0, 0]}, "method": {"name": "r²SCAN+rVV10 supercell at one k-point, searched from several starting structures in PBEsol, corrected for its size, and set against HSE06's band edges", "program": "VASP 6.6.1, with our DFT code for the band edges and the permittivity, and pydefect 0.10.1 for the correction", "known_error": "This sort of defect wasn't checked systematically, but donors' levels deeper than 0.1 eV were 0.4 eV from measured ones on average, and anion vacancies' 0.6 eV, and localised holes were up to 0.8 eV too deep; formation energies were 0.5 eV off for Schottky and Frenkel pairs, nearly all in halides, and a like calculation of neutral oxygen vacancies was 0.8 eV off."}, "notes": ["Charges from +4 to −2 were calculated, in a supercell of 48 atoms whose images lie 12.9 Å apart. There, at one mean-value k-point, away from Γ, VASP relaxed 30 defect structures with PBEsol, and then, with r²SCAN+rVV10, the best at each charge that the defect held. A relaxation stops, often at its first step in the second functional, once it is predicted to gain under 4 meV more in the first or 8 meV in the second, and that gain is counted. One that runs out of steps may have up to 50 meV left. The size correction (after Kumagai and Oba) uses a static permittivity of 24 to 33 by axis. Of three sites it is on the one that is lowest at a charge of −2, by 0.08 and 0.37 eV in PBEsol. Its other charges were started only there, and on another site its levels may differ.", "At a charge of 0 or above, the vacancy's holes can bond the anions around it in many ways. So further starting structures brought those anions together, or moved one towards the empty site. The most promising new structures, if any, were also relaxed in r²SCAN+rVV10, and count where it finds them clearly lower. A still lower one isn't ruled out.", "The remaining notes are on the crystal's structure and ground state.", "The gap in r²SCAN+rVV10 is typically 20 to 30% too narrow, by our tests.", "With spin–orbit coupling a gap in r²SCAN+rVV10 is usually too narrow, so it needn't be nearer the real one than the gap without."], "caution": "Some of these results are doubtful; see the notes after them.", "values": {"host_band_gap_eV": 2.3, "stable_charges": [4, 2, -1, -2], "further_charges_may_be_stable": true, "transition_levels": [{"charges": "+4/+2", "above_valence_band_eV": 0.35, "below_conduction_band_eV": 1.95}, {"charges": "+2/-1", "above_valence_band_eV": 0.47, "below_conduction_band_eV": 1.83}, {"charges": "-1/-2", "above_valence_band_eV": 0.58, "below_conduction_band_eV": 1.72, "kind": "hole localised at the defect"}], "formation_energy_with_fermi_level_at_valence_band_top_eV": {"+4": 0.15, "+3": 0.57, "+2": 0.84, "0": 2.08, "-1": 2.26, "-2": 2.84}, "formation_energy_with_fermi_level_in_mid_gap_eV": 0.54, "growth_for_these_energies": {"favours_the_defect": "most", "chemical_potentials_from_elements_at_0_K_eV": {"Ba": -4.03}, "in_equilibrium_with": ["the phases into which the crystal would decompose, in its place", "solid BaTe from the Materials Project", "solid SnTe from the Materials Project", "solid Ba₂SnTe₅ from the Materials Project"]}, "opposite_growth": {"chemical_potentials_from_elements_at_0_K_eV": {"Ba": -3.66}, "in_equilibrium_with": ["the phases into which the crystal would decompose, in its place", "elemental Sn", "solid BaTe from the Materials Project", "solid SnTe from the Materials Project"], "adds_to_formation_energy_eV": 0.37}, "unpaired_electrons": {"+4": 0, "+2": 0, "-1": 1, "-2": 0}}, "structure": {"cell": {"a": 8.472, "b": 14.67, "c": 8.472, "beta": 109.51}, "sites": [["Ba", "2a", 0, 0, 0], ["Ba", "4g", 0, 0.3315, 0], ["Ba", "4h", 0, 0.1661, 0.5], ["Sn", "2d", 0, 0.5, 0.5], ["Te", "4i", 0.2618, 0, 0.7429], ["Te", "8j", 0.2403, 0.34, 0.7414]], "relaxed_in": "r²SCAN+rVV10", "starting_structure": "a calculated one from the Alexandria database"}, "ground_state": {"method": "r²SCAN+rVV10", "program": "our DFT code", "energy_above_hull_meV_per_atom": 37, "magnetic_order": "none"}, "notes_on_the_results": {"notes": ["Aligned by the mean electrostatic potential, HSE06's valence-band top lies 0.21 eV below r²SCAN+rVV10's, and its conduction-band bottom 0.16 eV above r²SCAN+rVV10's, whose gap is 1.93 eV with the supercell's settings. These values leave out spin–orbit coupling, which narrows the ground state's gap by 0.13 eV. Unless it is said below, a deep level stays put while those edges move, so its depth changes by that edge's shift.", "The level (+4/+2) takes more than one electron at once, but there the charge +3 lies 0.08 eV higher, so near that a negative U isn't shown. The level (+2/−1) takes more than one electron at once (negative U), and there the charge +1 lies at most 0.94 eV higher (as −1 with free holes) and 0 lies 0.29 eV higher. At the level (−1/−2) the hole is localised on and around one Sn (one with 5 Te neighbours). Its energy is taken from the orbital that it empties, in the distorted cell with that orbital filled, since r²SCAN would spread it out, and moves with the valence-band top from r²SCAN to HSE06. In our tests holes that spread this far over their neighbours came out 0.2 to 0.3 eV too deep in a cell of the usual size.", "At a charge of −2, its 6 nearest Te (at first 3.45 to 3.59 Å away) move by up to 0.2 Å outwards. At a charge of +2, one Te atom nearby moves 3.0 Å, into the empty site, and then has 4 Te at 2.98 to 3.35 Å. At a charge of +4, one Te atom nearby moves 3.9 Å, into the empty site, and then has 5 Te at 2.83 to 3.15 Å. At a charge of −1 the defect has the localised hole. 28% of its orbital is on one Sn, with 40% in all on two Te nearby. The Sn's 5 bonds to Te, of 3.00 to 3.33 Å, shorten by between 0.03 and 0.08 Å.", "At a charge of 0 it or the atoms near it can rearrange, but the best such structure that was found misses being stable by 0.29 eV where it comes nearest: one Te atom nearby moves 2.0 Å towards the site, and then has 1 Te at 2.81 Å.", "These energies put the crystal 37 meV per atom above its competing phases of other formulas, so it is taken as level with them, which narrows the chemical potentials' range or fixes them.", "The following capture's numbers are only for information, and aren't settled, since the carrier is loosely trapped, and in GaN such a one's emission came out 0.8 eV too low. At a charge of −1 the defect can capture an electron from the conduction-band bottom, which frees 1.72 eV. The atoms then move, by 5.0 amu^½ Å in mass-weighted distance, and give 0.38 eV to phonons, so the emission peaks at 1.34 eV. Of that relaxation, 0.14 eV is the correction for the cell's size, mostly for the ions' polarisation beyond it. The motion and its forces are only those within the cell. By the forces that set off that motion, the phonons' mean energy is 12 meV, and so the Huang–Rhys factor is 32. That makes the band 0.16 eV wide at half its height in the cold, and 0.33 eV at 300 K. The two states' parabolas cross 1.2 eV up, which is the classical barrier to capture without light. Any error in HSE06's gap passes into these energies.", "Where this defect's charge is +4, +3 or +2, an atom has left its site, or a carrier lies some way off, so the defect has no clear centre. The size correction's point charge is then put at whichever of several places, among the defect's parts, makes the correction largest. One point charge describes so extended a defect only roughly, so those energies and their levels are less sure.", "By this method a hole also traps itself in the perfect crystal, by perhaps 0.27 eV, so no more than the rest of its depth binds it to the defect.", "With the Fermi level less than 0.88 eV below the conduction-band bottom its energy is below zero, so it would form until it had pushed the Fermi level back.", "By this method, the last hole at a charge of +4 is bound hardly more deeply, if at all, than one that traps itself in the perfect crystal, which gains perhaps 0.27 eV with its self-interaction avoided. So it may belong or pass to the host, and that charge may not be stable. At a charge of +2 and +4 it has in effect become Te on Ba's site beside a vacancy of Te. No barrier to that change was calculated, so a plain vacancy may persist, with other levels. Only the nearest neighbours are listed, so longer bonds may be left out."]}, "run_times": {"this_property": ["Our DFT code, r²SCAN single point, 2 runs (12 atoms): 12 s (3×3×3 k-mesh) and 26 s (84 k-points) on 4 vCPUs (AMD EPYC).", "Our DFT code, r²SCAN single point with band energies, 2 runs (12 atoms, 3×3×3 k-mesh): 12 s (bands at 37 k-points) and 16 s (bands at 52 k-points) on 16 vCPUs (AMD EPYC).", "Our DFT code, r²SCAN single point with band energies (12 atoms, 3×3×3 k-mesh, bands at 10 k-points): 16 s on 4 vCPUs (AMD EPYC).", "Our DFT code, HSE06 single point with band energies, 2 runs (12 atoms, 3×3×3 k-mesh): 2.9 min (bands at 1 k-point) and 3.9 min (bands at 4 k-points) on 16 vCPUs (AMD EPYC).", "Our DFT code, r²SCAN single point with band energies (12 atoms, 36 k-points, bands at 4 k-points): 23 s on 4 vCPUs (AMD EPYC).", "Our DFT code, r²SCAN DFPT Γ-point phonons, permittivity and Born charges with their ground state (12 atoms, 32 k-points, further k-points of its own for the field's response): 67 s on 16 vCPUs (AMD EPYC).", "Our DFT code, r²SCAN DFPT Γ-point phonons with their ground state (12 atoms, 5×5×5 k-mesh): 1.8 min on 16 vCPUs (AMD EPYC).", "pydefect, finite-size charge corrections, 38 runs: 2 to 4 s each on 4 vCPUs, summing to 83 s.", "Its runs, timed or not, include those on the perfect crystal, and any on an element, but not those behind its hull of competing phases."]}}